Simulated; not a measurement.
{"series": "Core levels after adsorption of the compounds MH4 on bare monoclinic HfO₂(001)", "what_changes": "the central atom M", "about": "These values are gathered from the members' own records, and the series may have further members that aren't given here. A pair of members is compared in the methods that have both. The methods disagree on it if two put it in opposite orders, each by more than any stated margin, and it's otherwise too close to tell if one is within that margin. Signs are counted likewise. A percentage is null where the mean size is within the margin. Agreement between methods doesn't show that they're right.", "quantities": [{"quantity": "shift of the named atom's line from the free molecule's, in eV", "methods_and_checks": ["Plane-wave PAW DFT in VASP 6.6.1, as the difference of total energies with and without a core hole, corrected on a surface for the hole's periodic images. Each functional takes the same structure, which r²SCAN+rVV10 in our DFT code relaxed, mostly from a learned potential's proposal. Each element's binding energies are tied to one measured line, so the functionals' agreement on their size shows little, and it's their changes between members that test them. The runs have a frozen core, and on our test molecules r²SCAN's 2p shifts of Al, Si, P and S were on average 6 to 7% larger than all-electron PySCF's, by up to 0.6 eV, and some metals' were off by as large a share or more. A small shift whose initial- and final-state parts nearly cancel can be off by a larger one. A member with unlike atoms of an element gives the sort that its note names. Unless the quantity names an element, that atom can be of another element from one member to the next, as the one that binds comes first. Outside metals each face has its own zero, its vacuum level, so a change of binding energy between faces includes that of their potentials, and spectra wouldn't show it as it stands. Members can differ in their site and coverage, and their own records have the known errors."], "members": [{"member": "SiH4", "note": "2p3/2 of Si in SiH4, bonded to 4 H, and to O and Hf of the surface; counted from free SiH4's Si bonded to 4 H; its sort is unchecked against measurements", "r²SCAN": 0.18, "HSE06": 0.29, "PBEsol": 0.04}, {"member": "GeH4", "note": "3d5/2 of Ge in GeH4, bonded to 4 H; counted from free GeH4's Ge bonded to 4 H; its sort is unchecked against measurements", "r²SCAN": -0.16, "HSE06": -0.1, "PBEsol": -0.27}], "agreement": {"margin": 0.1, "all methods": {"on_each_member's_sign": {"agree": 0, "disagree": 0, "too_close_to_tell": 2}, "on_each_pair's_order": {"agree": 1, "disagree": 0}}, "HSE06 against r²SCAN": {"on_each_member's_sign": {"agree": 1, "disagree": 0, "too_close_to_tell": 1}, "on_each_pair's_order": {"agree": 1, "disagree": 0}, "mean_difference": 0.085, "mean_absolute_difference_as_percent_of_the_mean_size": 50.0, "mean_absolute_difference_in_changes_between_members_as_percent_of_their_mean_size": 14.7}, "PBEsol against r²SCAN": {"on_each_member's_sign": {"agree": 1, "disagree": 0, "too_close_to_tell": 1}, "on_each_pair's_order": {"agree": 1, "disagree": 0}, "mean_difference": -0.125, "mean_absolute_difference_as_percent_of_the_mean_size": 73.5, "mean_absolute_difference_in_changes_between_members_as_percent_of_their_mean_size": 8.8}}}, {"quantity": "shift from the substrate's own line, of a surface atom that the species has changed, in eV", "methods_and_checks": ["Plane-wave PAW DFT in VASP 6.6.1, as the difference of total energies with and without a core hole, corrected on a surface for the hole's periodic images. Each functional takes the same structure, which r²SCAN+rVV10 in our DFT code relaxed, mostly from a learned potential's proposal. Each element's binding energies are tied to one measured line, so the functionals' agreement on their size shows little, and it's their changes between members that test them. The runs have a frozen core, and on our test molecules r²SCAN's 2p shifts of Al, Si, P and S were on average 6 to 7% larger than all-electron PySCF's, by up to 0.6 eV, and some metals' were off by as large a share or more. A small shift whose initial- and final-state parts nearly cancel can be off by a larger one. A member with unlike atoms of an element gives the sort that its note names. Unless the quantity names an element, that atom can be of another element from one member to the next, as the one that binds comes first. Outside metals each face has its own zero, its vacuum level, so a change of binding energy between faces includes that of their potentials, and spectra wouldn't show it as it stands. Members can differ in their site and coverage, and their own records have the known errors."], "members": [{"member": "SiH4", "note": "4f7/2 of surface Hf bonded to 4 O and 2 H, and to Si of the species; its sort is unchecked against measurements", "r²SCAN": -0.09, "HSE06": -0.1, "PBEsol": -0.08}, {"member": "GeH4", "note": "4f7/2 of surface Hf bonded to 5 O and H; its sort is unchecked against measurements", "r²SCAN": 0.01, "HSE06": 0.02, "PBEsol": 0.01}], "agreement": {"margin": 0.1, "all methods": {"on_each_member's_sign": {"agree": 0, "disagree": 0, "too_close_to_tell": 2}, "on_each_pair's_order": {"agree": 0, "disagree": 0, "too_close_to_tell": 1}}, "HSE06 against r²SCAN": {"on_each_member's_sign": {"agree": 0, "disagree": 0, "too_close_to_tell": 2}, "on_each_pair's_order": {"agree": 0, "disagree": 0, "too_close_to_tell": 1}, "mean_difference": 0.0, "mean_absolute_difference_as_percent_of_the_mean_size": null, "mean_absolute_difference_in_changes_between_members_as_percent_of_their_mean_size": null}, "PBEsol against r²SCAN": {"on_each_member's_sign": {"agree": 0, "disagree": 0, "too_close_to_tell": 2}, "on_each_pair's_order": {"agree": 0, "disagree": 0, "too_close_to_tell": 1}, "mean_difference": 0.005, "mean_absolute_difference_as_percent_of_the_mean_size": null, "mean_absolute_difference_in_changes_between_members_as_percent_of_their_mean_size": null}}}]}